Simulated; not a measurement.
{"formula": "CaPa2MoO8", "space_group": "Cmmm", "property": "magnetic ordering temperature, exchange couplings and magnons", "method": {"name": "r²SCAN fit to collinear orders' energies, with a classical Monte Carlo", "program": "The DFT code and UppASD 6.0.2", "known_error": "On insulators in our tests, it came within a quarter of the measured ordering temperature for 8 of 17, and was mostly too high."}, "notes": ["These values belong to the calculated collinear order, which may well not be the real one, and another order would have others.", "The couplings are from the energies of collinear orders, with the relaxed crystal held. 10 runs were made, in cells of up to 24 atoms. The k-meshes have 48 to 54 points.", "The Curie–Weiss temperature is much rougher than an ordering temperature, and can have the wrong sign where couplings compete.", "With the same couplings, quantum spins S would have mean-field and Curie–Weiss temperatures (S + 1)/S times as large as these classical ones.", "The values leave out spin–orbit coupling.", "The remaining notes are on the crystal's structure and ground state.", "Few compounds of Pa have been made, so a missing competing phase is likelier than usual.", "r²SCAN can choose the wrong magnetic order, or give one to a crystal that really has none."], "caution": "Some of these results are doubtful; see the notes after them.", "structure": {"cell": {"a": 6.952, "b": 7.021, "c": 7.019}, "sites": [["Ca", "2a", 0, 0, 0], ["Pa", "4l", 0, 0.5, 0.2534], ["Mo", "2d", 0, 0, 0.5], ["O", "4i", 0, 0.3198, 0], ["O", "4j", 0, 0.3023, 0.5], ["O", "8o", 0.1923, 0, 0.285]], "relaxed_in": "r²SCAN", "starting_structure": "a calculated one from the Alexandria database"}, "values": {"curie_temperature_K": null}, "ground_state": {"method": "r²SCAN", "program": "dft", "energy_above_hull_meV_per_atom": 175, "magnetic_order": "ferromagnetic", "kind_of_order_is_decided_in_this_method": false}, "notes_on_the_results": {"notes": ["The fit is too poor for any of the figures below to be given as a value. Such a misfit comes from couplings of more than two spins, from orbitals that are filled differently in different orders, or from longer couplings than could be fitted.", "They are fitted to E = −Σ J e·e over pairs of unit vectors, so a positive J favours parallel spins. There are 4 couplings, out to 8.6 Å, which take in those of longer bonds. Of the couplings, 3 are too small to tell from none, and taken as none. The fit has no separate term for one bond within that reach, at 7.02 Å, so its coupling is either missing or taken in by others. The fit misses the energies by 0.11 meV per spin, where those energies span 1.5 meV per spin. The spins are Mo 2.0 μB, by the orders' net moments.", "The chief couplings in meV, each with the first atom's number of such neighbours: Mo–Mo +0.69 (2 at 6.95 Å).", "All of one atom's couplings add up to: Mo +1.37 meV.", "In the model this order is stable against every small turn, so no spiral, canting or other order lies lower.", "In a classical Monte Carlo (UppASD) it orders at 0.16 K, against 5.3 K in mean field. Its couplings of over a twentieth of the strongest join the spins only into chains. The Monte Carlo's figure then rests on what little holds the order together, and on the shape of the sample that was simulated, so it isn't given as a value. Whether and where the real crystal orders would also depend on quantum fluctuations and on the anisotropy, which is left out. The Curie–Weiss temperature is +5.3 K for these classical spins.", "Magnons, by UppASD's linear spin-wave theory without anisotropy: their band is 2.7 meV wide, and some spins twist almost freely, at least in one direction, so no stiffness is given for the long waves.", "The remaining notes are on the crystal's structure and ground state.", "The magnetic order is undecided, since the lowest states are too close to rank with confidence.", "The gap depends on the order: in r²SCAN and on the same k-points, another state, with opposed spins and no net moment, has a gap that is 0.29 eV wider.", "Without a U, the gap in r²SCAN of a compound with moments on an open d shell can be several times too narrow."]}, "run_times": {"this_property": ["r²SCAN single point, 6 runs (24 atoms, spin-polarised): from 11 s to 56 s (both of those: 54 k-points) on 16 vCPUs (Intel Xeon), summing to 3.6 min.", "r²SCAN single point, 4 runs (24 atoms, spin-polarised): from 40 s (48 k-points) to 61 s (50 k-points) on 4 vCPUs (Intel Xeon), summing to 3.3 min.", "UppASD, classical Heisenberg Monte Carlo temperature scan with the model's ground state and spin waves (1 spin and 1 coupling per cell, supercells of some thousands of spins): 30 s on 16 vCPUs (AMD EPYC).", "Together these used 79 vCPU-minutes."]}}